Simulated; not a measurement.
{"formula": "Al3TiN4", "space_group": "Pm-3m", "property": "a calculation that gave no result", "of": {"calculation": "the phonons' Boltzmann equation", "settings": {"functional": "r2SCAN", "temperature": 300, "grain": 100}}, "method": {"name": "the phonons' Boltzmann equation, for the crystal as relaxed in r²SCAN", "program": "dft"}, "caution": "The crystal's structure or ground state is in some doubt; see the notes after the results.", "structure": {"cell": {"a": 4.109}, "sites": [["Al", "3c", 0, 0.5, 0.5], ["Ti", "1a", 0, 0, 0], ["N", "1b", 0.5, 0.5, 0.5], ["N", "3d", 0.5, 0, 0]], "relaxed_in": "r²SCAN", "starting_structure": "an ordered model of a disordered alloy, made by putting other elements into a structure from the Materials Project or the Crystallography Open Database and relaxing it with the learned potential PET-OMat"}, "ground_state": {"method": "r²SCAN", "program": "dft", "energy_above_hull_meV_per_atom": 293, "magnetic_order": "ferromagnetic", "kind_of_order_is_decided_in_this_method": false}, "notes_on_the_results": {"notes": ["The conductivity isn't settled, since in 2 of the first 2 pairs of displaced supercells the electrons settled with other magnetic moments than the crystal's at rest. The supercells have other k-points and another smearing than the ground state, which can change a metal's moments too.", "The remaining notes are on the crystal's structure and ground state.", "The magnetic order is undecided, since the lowest states are too close to rank with confidence. DFT often gives a metal weak moments that the real one lacks, so this one's may not be real."]}, "run_times": {"this_calculation": ["Drawing of randomly displaced supercells: 1 s on 4 vCPUs (AMD EPYC).", "r²SCAN single point, 4 runs (spin-polarised): from 13 s (24 atoms, 100 k-points) to 64 s (40 atoms, 60 k-points) on 16 vCPUs (AMD EPYC), summing to 2.3 min.", "Together these used 37 vCPU-minutes."]}}